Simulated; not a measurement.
{"formula": "Ba2Au6Si3", "space_group": "P-62m", "property": "electric field gradients and quadrupole couplings", "method": {"name": "r²SCAN", "program": "dft", "known_error": "These runs use's own PAW data, which differ from the ground state's."}, "notes": ["The gradients are for atoms at rest. Vzz is the tensor's principal value of largest size. A coupling is the size of eQVzz/h, for the isotope's tabulated quadrupole moment Q (Stone, IAEA, INDC(NDS)-0833, 2021). A site's number counts its element's sites in the structure's order.", "Spin–orbit coupling is left out, which can move the gradients at and beside Au. In our tests it moved some heavy elements' by next to nothing, and Bi's in Bi₂Se₃ by over half."], "caution": "Some of these results are doubtful; see the notes after them.", "values": {"sites": {"Ba": {"Vzz_1e21_V_per_m2": -0.51, "asymmetry": 0.0, "isotope": "137Ba", "quadrupole_coupling_size_MHz": 2.9, "highest_NQR_line_MHz": 1.45}, "Au1": {"Vzz_1e21_V_per_m2": -19.5, "asymmetry": 0.78, "Vzz_axis": "along c", "isotope": "197Au", "quadrupole_coupling_size_MHz": 258, "highest_NQR_line_MHz": 141}, "Au2": {"Vzz_1e21_V_per_m2": 31.4, "asymmetry": 0.23, "Vzz_axis": "along c", "isotope": "197Au", "quadrupole_coupling_size_MHz": 415, "highest_NQR_line_MHz": 209}, "Si": {"Vzz_1e21_V_per_m2": 1.16, "asymmetry": 0.55}}}, "structure": {"cell": {"a": 7.857, "c": 4.573}, "sites": [["Ba", "2c", "1/3", "2/3", 0], ["Au", "3f", 0.2081, 0, 0], ["Au", "3g", 0.6658, 0, 0.5], ["Si", "3g", 0.3332, 0, 0.5]], "relaxed_in": "r²SCAN", "starting_structure": "a guess, made by putting other elements into a known structure and scaling its cell"}, "ground_state": {"method": "r²SCAN", "program": "dft", "energy_above_hull_meV_per_atom": 76, "magnetic_order": "none"}, "notes_on_the_results": {"notes": ["By Löwdin's projections in the DFT code, Au1's d orbitals hold 9.65 electrons, and dxy + dx²−y² − (dxz + dyz)/2 − dz² is +0.09, with z along the axis of Vzz; Au2's d orbitals hold 9.63 electrons, and dxy + dx²−y² − (dxz + dyz)/2 − dz² is −0.08, with z along the axis of Vzz. These counts move charge from anions to cations, so they compare only between sites with like neighbours, and to about 0.03 electron. A positive imbalance makes Vzz more positive, but uneven p orbitals, which aren't counted, often outweigh it.", "The gradient at Au1 and Au2 is less sure than the known error says. Those of linear gold(I) were 11 to 38% too small, and those of square-planar gold(III) up to 1.9 mm/s off, most of all where the measured one is near zero.", "At Ba and Si, a coarser mesh of k-points may change the gradient by up to a quarter, or by 0.04 × 10²¹ V/m² where it is small."]}, "run_times": {"this_property": ["r²SCAN single point with electric field gradients (11 atoms, 896 k-points): 94 s on 4 vCPUs (Intel Xeon).", "r²SCAN single point with electric field gradients on a coarser k-mesh as a check (11 atoms, 539 k-points): 50 s on 4 vCPUs (Intel Xeon).", "r²SCAN single point (11 atoms, 539 k-points): 51 s on 4 vCPUs (AMD EPYC).", "Together these used 13 vCPU-minutes."]}}